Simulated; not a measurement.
{"formula": "MgMn6O12", "space_group": "Cc", "property": "band gap", "method": {"name": "HSE06, without phonons or spin–orbit coupling", "program": "dft", "known_error": "In our tests on 44 magnetic insulators of 3d metals, HSE06 missed the measured gap, mostly an edge of absorption, by 0.7 eV on average, and was usually too wide."}, "notes": ["Whether the gap is direct is left open, since the calculated cell is nearly 4 copies of a smaller one, whose bands it folds together.", "Excitations within a partly filled d shell can absorb light far below this gap.", "The remaining notes are on the crystal's structure and ground state.", "r²SCAN+U can choose the wrong magnetic order, or give one to a crystal that really has none."], "structure": {"cell": {"a": 9.745, "b": 5.67, "c": 14.284, "beta": 94.14}, "sites": [["Mg", "4a", 0.0007, 0.126, -0.0002], ["Mn", "4a", 0.0156, 0.1245, 0.3042], ["Mn", "4a", 0.0213, 0.3743, 0.8013], ["Mn", "4a", 0.2333, 0.3751, 0.4717], ["Mn", "4a", 0.2669, 0.1246, 0.9741], ["Mn", "4a", 0.2697, 0.1236, 0.6544], ["Mn", "4a", 0.2697, 0.373, 0.1544], ["O", "4a", 0.1045, 0.3735, 0.3725], ["O", "4a", 0.1063, 0.1251, 0.8785], ["O", "4a", 0.1544, 0.1114, 0.5348], ["O", "4a", 0.1542, 0.3607, 0.0352], ["O", "4a", 0.1753, 0.1246, 0.204], ["O", "4a", 0.1766, 0.3752, 0.7032], ["O", "4a", 0.3521, 0.1418, 0.4292], ["O", "4a", 0.3545, 0.3751, 0.5874], ["O", "4a", 0.3531, 0.3909, 0.9297], ["O", "4a", 0.3641, 0.1245, 0.091], ["O", "4a", 0.4127, 0.1241, 0.7478], ["O", "4a", 0.4149, 0.3738, 0.2466]], "relaxed_in": "r²SCAN+U (U = 1.7 eV on Mn)", "starting_structure": "a calculated one from the Materials Project"}, "values": {"band_gap_eV": 2.88, "gap_type": null, "least_direct_gap_eV": null, "sizes_of_the_largest_moments_within_atomic_spheres_μB": {"Mn": 3.25}}, "ground_state": {"method": "r²SCAN+U", "program": "dft", "energy_above_hull_meV_per_atom": 25, "band_gap_eV": 1.64, "magnetic_order": "antiferromagnetic"}, "run_times": {"this_property": ["HSE06 single point with band energies (38 atoms, 30 k-points, bands at 8 k-points, spin-polarised): 2.7 min on 32 vCPUs (AMD EPYC)."]}}